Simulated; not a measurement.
{"formula": "CuGeON", "space_group": "Pmc2_1", "property": "shifts of the vibrations at Γ with pressure", "method": {"name": "harmonic modes at Γ, from force constants by perturbation theory in r²SCAN, in cells with 2% less and more volume, with the shape and atoms relaxed", "program": "The DFT code, with our own scripts for the modes and their slopes", "known_error": "In our tests on 14 insulators without moments, half of 62 measured slopes, all under 10 cm⁻¹ per GPa, were met within 0.4, and nine in ten within 1.1."}, "notes": ["A Grüneisen parameter is −d ln ν/d ln V, and a slope is that times the frequency over the bulk modulus, both at zero pressure and 0 K.", "In our tests, two codes' Grüneisen parameters differed by up to 0.15 for lines above 170 cm⁻¹, and mostly by up to 0.4 for those from 90 to 150, and none under 90 was compared. For a line near 90 cm⁻¹ that pressure softens fast, they were −5.9 and −4.4.", "Polar modes are taken at their transverse frequencies.", "The remaining notes are on the crystal's structure and ground state.", "r²SCAN puts Cu's and Ag's filled d levels too high, so such a compound's gap is typically 0.6 to 1.1 eV too narrow, and can close."], "values": {"highest_mode_slope_cm-1_per_GPa": -3.2, "highest_mode_gruneisen_parameter": -0.26, "least_gruneisen_parameter_of_modes_from_50_cm-1": -1.0, "modes": [{"frequency_cm-1": 92, "symmetry": "A1", "allowed_in": "Raman and infrared", "gruneisen_parameter": -0.6, "slope_cm-1_per_GPa": -0.7, "kinetic_energy_and_motion": "Cu 74%, Ge 21%"}, {"frequency_cm-1": 110, "symmetry": "A2", "allowed_in": "Raman", "gruneisen_parameter": -0.5, "slope_cm-1_per_GPa": -0.8, "kinetic_energy_and_motion": "Ge 69%, O 18%"}, {"frequency_cm-1": 118, "symmetry": "A2", "allowed_in": "Raman", "gruneisen_parameter": -1.0, "slope_cm-1_per_GPa": -1.6, "kinetic_energy_and_motion": "Cu 89%"}, {"frequency_cm-1": 147, "symmetry": "A2", "allowed_in": "Raman", "gruneisen_parameter": 0.7, "slope_cm-1_per_GPa": 1.3, "kinetic_energy_and_motion": "O 76%"}, {"frequency_cm-1": 155, "symmetry": "B1", "allowed_in": "Raman and infrared", "gruneisen_parameter": -0.2, "slope_cm-1_per_GPa": -0.4, "kinetic_energy_and_motion": "Cu 61%, Ge 28%"}, {"frequency_cm-1": 166, "symmetry": "B2", "allowed_in": "Raman and infrared", "gruneisen_parameter": 2.0, "slope_cm-1_per_GPa": 4.5, "kinetic_energy_and_motion": "Cu 83%"}, {"frequency_cm-1": 192, "symmetry": "B1", "allowed_in": "Raman and infrared", "gruneisen_parameter": 1.0, "slope_cm-1_per_GPa": 2.6, "kinetic_energy_and_motion": "O 82%, Ge 16%"}, {"frequency_cm-1": 194, "symmetry": "A1", "allowed_in": "Raman and infrared", "gruneisen_parameter": 1.03, "slope_cm-1_per_GPa": 2.7, "kinetic_energy_and_motion": "Cu 58%, Ge 15%"}, {"frequency_cm-1": 247, "symmetry": "A1", "allowed_in": "Raman and infrared", "gruneisen_parameter": 0.64, "slope_cm-1_per_GPa": 2.1, "kinetic_energy_and_motion": "Ge 60%, O 25%"}, {"frequency_cm-1": 278, "symmetry": "B2", "allowed_in": "Raman and infrared", "gruneisen_parameter": 0.08, "slope_cm-1_per_GPa": 0.3, "kinetic_energy_and_motion": "Ge 56%, O 23%, Cu 18%"}, {"frequency_cm-1": 314, "symmetry": "B2", "allowed_in": "Raman and infrared", "gruneisen_parameter": 0.62, "slope_cm-1_per_GPa": 2.7, "kinetic_energy_and_motion": "Cu 51%, Ge 41%"}, {"frequency_cm-1": 444, "symmetry": "A1", "allowed_in": "Raman and infrared", "gruneisen_parameter": 1.78, "slope_cm-1_per_GPa": 10.8, "kinetic_energy_and_motion": "O 55%, Ge 41%"}, {"frequency_cm-1": 520, "symmetry": "B2", "allowed_in": "Raman and infrared", "gruneisen_parameter": 1.43, "slope_cm-1_per_GPa": 10.1, "kinetic_energy_and_motion": "O 56%, N 25%, Ge 18%"}, {"frequency_cm-1": 536, "symmetry": "B2", "allowed_in": "Raman and infrared", "gruneisen_parameter": 0.04, "slope_cm-1_per_GPa": 0.3, "kinetic_energy_and_motion": "N 68%, Ge 18%"}, {"frequency_cm-1": 569, "symmetry": "A1", "allowed_in": "Raman and infrared", "gruneisen_parameter": 0.11, "slope_cm-1_per_GPa": 0.8, "kinetic_energy_and_motion": "N 77%, Cu 18%"}, {"frequency_cm-1": 710, "symmetry": "A2", "allowed_in": "Raman", "gruneisen_parameter": 0.91, "slope_cm-1_per_GPa": 8.8, "kinetic_energy_and_motion": "N 86%; stretches Ge–N"}, {"frequency_cm-1": 733, "symmetry": "B2", "allowed_in": "Raman and infrared", "gruneisen_parameter": 0.81, "slope_cm-1_per_GPa": 8.1, "kinetic_energy_and_motion": "N 84%; stretches Ge–N"}, {"frequency_cm-1": 739, "symmetry": "B1", "allowed_in": "Raman and infrared", "gruneisen_parameter": 0.83, "slope_cm-1_per_GPa": 8.3, "kinetic_energy_and_motion": "N 87%; stretches Ge–N"}, {"frequency_cm-1": 764, "symmetry": "A1", "allowed_in": "Raman and infrared", "gruneisen_parameter": 0.75, "slope_cm-1_per_GPa": 7.8, "kinetic_energy_and_motion": "N 89%; stretches Ge–N"}, {"frequency_cm-1": 824, "symmetry": "A1", "allowed_in": "Raman and infrared", "gruneisen_parameter": -0.12, "slope_cm-1_per_GPa": -1.4, "kinetic_energy_and_motion": "O 86%; stretches Ge–O"}, {"frequency_cm-1": 903, "symmetry": "B2", "allowed_in": "Raman and infrared", "gruneisen_parameter": -0.26, "slope_cm-1_per_GPa": -3.2, "kinetic_energy_and_motion": "O 90%; stretches Ge–O"}], "bulk_modulus_GPa": 74, "percent_change_of_axes_for_1_percent_of_volume": {"a": 0.22, "b": 0.16, "c": 0.62}}, "structure": {"cell": {"a": 3.066, "b": 6.745, "c": 5.1}, "sites": [["Cu", "2a", 0, 0.0112, 0], ["Ge", "2b", 0.5, 0.3512, 0.3187], ["O", "2b", 0.5, 0.4207, 0.6531], ["N", "2a", 0, 0.2054, 0.2626]], "relaxed_in": "r²SCAN", "starting_structure": "a calculated one from the Open Quantum Materials Database"}, "ground_state": {"method": "r²SCAN", "program": "dft", "energy_above_hull_meV_per_atom": 102, "magnetic_order": "none"}, "notes_on_the_results": {"notes": ["A separate calculation of its harmonic spectrum, by frozen waves, found no imaginary mode at its own wavevectors."]}, "run_times": {"this_property": ["r²SCAN relaxation in a fixed cell, 8 runs (8 atoms, 360 k-points): from 8 s (2 steps) to 14 s (4 steps) on 16 vCPUs (AMD EPYC), summing to 91 s.", "r²SCAN DFPT Γ-point phonons with their ground state, 3 runs (8 atoms, 144 k-points): 13 to 19 s each on 16 vCPUs, summing to 46 s.", "Together these used 37 vCPU-minutes."]}}